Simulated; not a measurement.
{"formula": "CuMg2(AsO4)2", "space_group": "P-1", "property": "magnetic ground state among collinear orders", "method": {"name": "r²SCAN", "program": "dft", "known_error": "On insulators without a U in our tests, it told rightly whether a magnet has a net moment or is an antiferromagnet in 124 of 135, missed measured ordered moments by 0.4 μB on average, and gave an order to 9 of 22 that really have none. Its competing phases and elements may have used one too. Put on one zero, their energies agreed within 0.13 meV per atom in nine of ten, but about one magnetic run in fifty ended in another state."}, "notes": ["The moments are spins alone, and a site's is that within a sphere whose radius is about 0.4 of its atom's shortest bond.", "A label such as O2 counts that element's sites, in the structure's order."], "caution": "Some of these results are doubtful; see the notes after them.", "values": {"magnetic_order": "antiferromagnetic", "kind_of_order_is_decided_in_this_method": true, "net_moment_μB_per_formula_unit": 0.0, "site_moments_μB": {"Cu": [0.69, -0.69], "O2": [0.06, -0.06], "O3": [0.07, -0.07]}, "list_of_orders": [{"order": "the ground state's order (spins opposed in none of the Cu–Cu pairs at 5.06 Å, all at 5.33 Å and none at 6.62 Å)", "energy_meV_per_magnetic_atom": -0.6}, {"order": "spins opposed in none of the Cu–Cu pairs at 5.06 Å, all at 5.33 Å and all at 6.62 Å", "energy_meV_per_magnetic_atom": -0.6}, {"order": "spins opposed in all of the Cu–Cu pairs at 5.06 Å, all at 5.33 Å and all at 6.62 Å", "energy_meV_per_magnetic_atom": -0.2}, {"order": "spins opposed in all of the Cu–Cu pairs at 5.06 Å, all at 5.33 Å and none at 6.62 Å", "energy_meV_per_magnetic_atom": -0.1}, {"order": "parallel spins", "energy_meV_per_magnetic_atom": 0}]}, "structure": {"cell": {"a": 5.06, "b": 5.334, "c": 6.621, "alpha": 69.42, "beta": 87.14, "gamma": 68.8}, "sites": [["Cu", "1a", 0, 0, 0], ["Mg", "2i", 0.2729, 0.232, 0.3127], ["As", "2i", 0.3658, 0.3594, 0.7744], ["O", "2i", 0.1359, 0.6929, 0.6535], ["O", "2i", 0.2358, 0.2054, 0.0102], ["O", "2i", 0.3138, 0.6296, 0.1664], ["O", "2i", 0.4073, 0.1576, 0.6198]], "relaxed_in": "r²SCAN", "starting_structure": "a calculated one from the Open Quantum Materials Database"}, "ground_state": {"method": "r²SCAN", "program": "dft", "energy_above_hull_meV_per_atom": 0}, "notes_on_the_results": {"notes": ["By their coarse meshes of k-points, the list's energies can be several meV off.", "The lowest orders that were compared lie within 1 meV per magnetic atom of each other, so in this method the crystal would order only below about 10 K, if at all, unless other pairs of spins couple more strongly.", "Spins are parallel out to 5.06 Å, and opposed in all of the Cu–Cu pairs at 5.33 Å and in all at 5.88 Å. The spins form alternating (010) layers, 4.6 Å apart.", "This is the lowest state found from nine collinear starts. The list's distances and energies, per Cu, are from rougher runs with fewer k-points, on the structure relaxed from parallel spins. With the full k-points, and relaxed only where that promised a gain, this state lies 0.6 meV per Cu below parallel spins. Relaxing this order promised next to no gain, so its structure is the one to which the parallel start relaxed. The list leaves out further states, from 0.0 up.", "Without a U, the gap in r²SCAN of a compound with moments on an open d shell can be several times too narrow."]}}